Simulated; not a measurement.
{"formula": "Sr2Pd3Pt", "space_group": "R-3m", "property": "relaxed structure and formation energy", "method": {"name": "r²SCAN", "program": "our DFT code", "known_error": "On alloys and other crystals with few anions or none in our tests, it missed measured formation enthalpies by 0.05 eV per atom and volumes by 1.5% on average. Its competing phases and elements may have used any of our builds. Put on one zero, their energies agreed within 0.13 meV per atom in nine of ten, but about one magnetic run in fifty ended in another state."}, "notes": ["A learned potential took the relaxation's first steps, and DFT finished it. No distortion of lower symmetry was looked for, except any that an order of spins or orbitals brings, so the crystal may be unstable against one.", "The values with spin–orbit coupling rest on a further run, with no atom moved. All the others leave it out. In our tests on six compounds, our DFT code and VASP differed by 0.01 eV per atom on average in the coupling's effect on the formation energy.", "The hull is built from a list of measured and predicted phases of these elements, in the same method. Most of those were relaxed by a learned potential and then loosely by DFT, which in a few left the potential's cell as it was.", "In our tests the cohesive energies of 22 transition metals missed by 0.4 eV per atom on average, and a compound carries its elements' errors in proportion.", "The states at the Fermi level are averaged over about 0.1 eV.", "The formation energy is relative to fcc Sr (ferromagnetic in r²SCAN, unlike the real metal; the moments lower that metal by about 8 meV per Sr atom), fcc Pd (ferromagnetic in r²SCAN, unlike the real metal; the moments lower that metal by about 10 meV per Pd atom) and fcc Pt.", "Our list of phases has no other structure of this formula, so none was compared."], "values": {"formation_energy_eV_per_atom": -0.739, "energy_above_hull_meV_per_atom": 0, "cohesive_energy_eV_per_atom": 4.33, "band_gap_eV": 0.0, "states_at_fermi_level_per_eV_per_atom": 0.48, "unenhanced_sommerfeld_coefficient_mJ_per_K2_per_mol_of_atoms": 1.13, "density_g_per_cm3": 9.49, "volume_Å3_per_atom": 20.12, "magnetic_order": "none", "formation_energy_with_spin_orbit_eV_per_atom": -0.724, "band_gap_with_spin_orbit_eV": 0.0, "states_at_fermi_level_with_spin_orbit_per_eV_per_atom": 0.5, "dimensions_of_bonding": 3, "is_polar": false, "nearest_neighbours_Å": {"Pd–Pt": 2.77, "Sr–Pd": 3.24}, "neighbours": {"Sr": "9 Pd (3 at 3.24 and 6 at 3.26 Å), 3 Pt at 3.25 Å and 4 Sr (3 at 3.39 and 1 at 3.41 Å)", "Pd": "2 Pt at 2.77 Å, 4 Pd at 2.78 Å and 6 Sr (2 at 3.24 and 4 at 3.26 Å) [icosahedron]", "Pt": "6 Pd at 2.77 Å and 6 Sr at 3.25 Å [icosahedron]"}, "lowest_mixture_of_other_formulas": [{"formula": "SrPd2", "space_group": "Fd-3m", "share_of_atoms": 0.5, "formation_energy_eV_per_atom": -0.661, "structure_is_from": "the Materials Project"}, {"formula": "SrPdPt", "space_group": "Imma", "share_of_atoms": 0.5, "formation_energy_eV_per_atom": -0.813, "structure_is_from": "OQMD"}], "energy_above_that_mixture_meV_per_atom": -2}, "structure": {"cell": {"a": 5.554, "c": 13.553}, "sites": [["Sr", "6c", 0, 0, 0.374], ["Pd", "9d", 0.5, 0, 0.5], ["Pt", "3a", 0, 0, 0]], "relaxed_in": "r²SCAN", "before_relaxation": {"source": "a guess, made by putting other elements into another crystal's structure, and relaxing or resizing it with learned potentials", "space_group": "R-3m", "cell": {"a": 5.55, "c": 13.616}, "sites": [["Sr", "6c", 0, 0, 0.374], ["Pd", "9d", 0.5, 0, 0.5], ["Pt", "3a", 0, 0, 0]]}}, "notes_on_the_results": {"notes": ["The relaxed crystal is itself among the listed phases, one built by analogy with a form of Sr₂Pd₃Au.", "No lower state came from starting with parallel or opposed spins."]}, "run_times": {"relaxation_and_ground_state": ["The learned potential PET-MAD, first guess at the structure, which DFT may not use (6 atoms): 7 s on 4 vCPUs (AMD EPYC).", "Our DFT code, r²SCAN single point, 9 runs: from 7 s (6 atoms, 400 k-points, light settings) to 20 s (12 atoms, 200 k-points, spin-polarised, light settings) on 4 vCPUs (Intel Xeon), summing to 1.7 min.", "Our DFT code, r²SCAN single point, 2 runs (12 atoms, spin-polarised, light settings): 11 s (160 k-points) and 23 s (200 k-points) on 16 vCPUs.", "Our DFT code, r²SCAN relaxation (6 atoms, 7×7×7 k-mesh, 4 steps): 19 s on 4 vCPUs (Intel Xeon).", "Our DFT code, r²SCAN single point with band energies (6 atoms, 7×7×7 k-mesh, bands at 189 k-points): 25 s on 4 vCPUs (Intel Xeon).", "Our DFT code, r²SCAN single point with density of states (6 atoms, 243 k-points, 1,944-point k-mesh for the density of states): 18 s on 4 vCPUs (Intel Xeon).", "Our DFT code, r²SCAN+SOC single point with density of states (6 atoms, 243 k-points, 1,944-point k-mesh for the density of states): 21 s on 16 vCPUs (Intel Xeon).", "Together these used 26 vCPU-minutes."]}}